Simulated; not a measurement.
{"fragment": "SiF4", "formula": "SiF4", "covered_by": "Si*, 24 in the cell, or 15.3 a nm²", "face": "IrSi(011)", "about": "Part of a network of reactions for the thermal atomic layer deposition of IrSi on itself. The slab was cut from the crystal at rev-vdW-DF2's lattice (a = 5.556, b = 3.295, c = 6.265 Å), and is 7.4 Å thick, with its lowest 50% of atoms held and Si outermost. In rev-vdW-DF2 it had the lowest surface energy, by only 1 to 3%, of 38 endings of 9 low-index faces that aren't polar, each in its smallest cell, at chemical potentials midway between those of the film's equilibria with its two neighbouring solids. In rev-vdW-DF2's tests of this slab with Cl, CO and an adatom, a finer k-mesh than the energies' moved an energy of adsorption by up to 0.03 eV (1.6%), and more held layers by 0.07 eV (4.1%), where the percentages are of those energies' mean size.", "method": "Plane-wave PAW DFT in our DFT code. rev-vdW-DF2 made the structures and vibrations, from starts that learned potentials proposed, and r²SCAN+rVV10, optB88-vdW and RPBE are single points on those structures. optB88-vdW is close kin to rev-vdW-DF2, so their agreement shows little. RPBE has no dispersion, so it binds large fragments too weakly, to the slab and to each other. A star marks what is adsorbed. Energies are electronic, with no zero-point energy unless they say so. PET-MAD ran with D3 dispersion. The slab is Ir48Si48, with its lowest 48 atoms held, in a cell of 1.57 nm² by 27.5 Å, with a dipole correction. Its k-mesh is 2×2 shifted for structures and 2×2 shifted for energies, which are extrapolated from a Gaussian smearing of 0.2 eV. Each energy had a search for lower electronic states. rev-vdW-DF2's also tested for a magnet, and the other methods have spin only where it found one. In a bond or a structure the slab's atoms are marked (s) and the layer's (l), and z is from the slab's highest atom under the layer alone. Atoms count as bonded within 1.22 times the sum of their covalent radii plus 0.1 Å, and hollows of different stacking aren't told apart. Wavenumbers are with the slab held still, so by the reduced mass the stretch of a bond to one of its atoms is too low, by up to about half where that atom is much the lighter. The layer is held still too, so the stretch of a heavy atom's bond to one of its light atoms can be several times too low. The layer serves as the surface. Its atoms stay near their places in the lowest arrangement found in which all touch the slab, and none of the slab's moves by over about 1.8 Å. Each energy is taken against that layer alone. Whatever the equation names is added to the whole layer. Whether such a layer would form, or last at a process's temperature, isn't tested here.", "the_layer_alone_in_rev-vdW-DF2": {"copies_by_their_bonds": {"Si to 2 Ir and 1 Si": 7, "Si to 1 Si": 7, "Si to 1 Ir and 1 Si": 6, "Si to 1 Ir and 2 Si": 3, "Si to 2 Ir": 1}, "contacts_of_bonding_length_between_copies": {"Si–Si": 36}}, "known_errors": ["Against 9 binding energies of H, O and small molecules on Ru, Rh and Ir, derived from measurements, the mean absolute error was 0.33 eV (29% of the mean size) in rev-vdW-DF2, 0.49 (43%) in r²SCAN+rVV10, 0.33 (29%) in optB88-vdW and 0.29 (25%) in RPBE. In rev-vdW-DF2, all of them were too strong. RPBE's error is mostly that of NH₃ and two alkanes, which it binds too weakly or not at all. In rev-vdW-DF2, 7 differences between them of over 0.2 eV (0.61 on average) were 25% off, and 100% had the right sign. So rev-vdW-DF2 missed our pass mark (0.2 eV and 25%, with differences under 50% off and 85% right in sign). Trends between faces are barely tested. No measured case had a halogen, a precursor or a large ligand, or was on Mo or a compound.", "That check is of clean faces. Among spectators only two values were checked, water's binding among O on Ru and CO's barrier to burning among O on Rh (with 0.44 of a layer, against the measured 0.5), and the mean absolute error was 0.18 eV (20% of the mean size) in rev-vdW-DF2, 0.33 (37%) in r²SCAN+rVV10, 0.18 (21%) in optB88-vdW and 0.27 (30%) in RPBE. These are too few for a pass.", "A lower arrangement may exist. A fragment that is no step's reactant has seldom had such a start.", "Of 161 random states and tops on covered faces, a search twice as long from another seed found one lower by over 0.1 eV for 29 (18%), by 1.12 eV at most, and only a higher one for 25. It found one for 1 of the 2 that had none.", "In 14 random cases with no spin in the narrower cells, VASP's r²SCAN+rVV10 gave the saddles' heights over their two ends within 0.008 eV of this program's on average (1.0% of their mean size), and 0.04 eV at worst."], "search": "The learned potential PET-MAD relaxed 112 starts, and then 96 changes to the lowest. The starts brought the free molecule down onto the layer, so a lower form may lie behind a barrier. Another learned potential relaxed the lowest again, with more starts. DFT relaxed 5 of the proposed structures.", "reaction": "SiF4(g) → SiF4*", "its_energy_eV": {"covered": {"rev-vdW-DF2": -0.24, "r²SCAN+rVV10": -0.29, "optB88-vdW": -0.34, "RPBE": 0.12, "range": "0.46 eV, 186% of their mean size (0.10 eV without RPBE)", "signs": "differ, but only by RPBE's"}, "clean": {"rev-vdW-DF2": -0.24, "r²SCAN+rVV10": -0.33, "optB88-vdW": -0.31, "RPBE": 0.1}}, "rise_from_the_clean_face_eV": {"rev-vdW-DF2": -0.01, "r²SCAN+rVV10": 0.04, "optB88-vdW": -0.02, "RPBE": 0.01, "range": "0.06 eV, of values near zero (0.06 eV without RPBE)", "signs": "too near zero to tell"}, "in_rev-vdW-DF2": {"bonded": "no bond to the slab", "bonded_on_the_clean_face": "no bond to the slab", "bonds_to_the_slab_Å": "none, and the nearest contact is 3.53 Å", "own_bonds_Å": {"F1–Si2": 1.57, "Si2–F3": 1.57, "Si2–F4": 1.58, "Si2–F5": 1.57}, "bader_charge_e": -0.06, "bader_charges_e": {"F1": -0.84, "Si2": 3.31, "F3": -0.84, "F4": -0.86, "F5": -0.83}, "work_function_eV": {"the_layer_alone": 4.74, "with_it": 4.71}, "wavenumbers_cm-1": "15 22 27 30 35 36 248 250 359 362 365 752 965 982 984", "structure_Å": "F1 0.00 0.00 5.03; Si2 0.85 1.31 5.20; F3 2.38 0.97 5.19; F4 0.53 2.31 4.02; F5 0.48 2.01 6.57"}, "doubts": ["Some of these results are doubtful; see the notes after them."], "notes_on_the_results": {"doubts": ["The layer itself may not last. In rev-vdW-DF2 a structure of it in which a copy rose out of contact with the slab lay 0.23 eV lower, and was set aside."]}, "run_times": ["a search for a fragment's layers with the learned potential PET-MAD (132 atoms): 5,184 s on 16 vCPUs (AMD EPYC).", "anneals by molecular dynamics, and relaxations with a learned potential, and not DFT (120 atoms): 86 s on one shared H100.", "relaxations with a learned potential, and not DFT, 2 runs (120 to 125 atoms): 2 to 30 s each on one shared H100.", "rev-vdW-DF2 relaxation of a slab in our DFT code, 9 runs (120 to 125 atoms): 141 to 1,372 s each on 16 vCPUs (AMD EPYC, Intel Xeon).", "rev-vdW-DF2 single point on a slab in our DFT code, with a search for lower electronic states, 4 runs (120 to 125 atoms): 59 to 459 s each on 16 vCPUs (AMD EPYC, Intel Xeon).", "a search for a fragment's poses with the learned potential PET-MAD (125 atoms): 778 s on 16 vCPUs (AMD EPYC).", "r²SCAN+rVV10 single point on a slab in our DFT code, with a search for lower electronic states, 2 runs (120 to 125 atoms): 219 to 425 s each on 16 vCPUs (AMD EPYC, Intel Xeon).", "optB88-vdW single point on a slab in our DFT code, with a search for lower electronic states, 2 runs (120 to 125 atoms): 71 to 91 s each on 16 vCPUs (Intel Xeon).", "RPBE single point on a slab in our DFT code, with a search for lower electronic states, 2 runs (120 to 125 atoms): 45 to 157 s each on 16 vCPUs (AMD EPYC, Intel Xeon).", "rev-vdW-DF2 force constants of an adsorbate by finite differences in our DFT code (125 atoms): 691 s on 16 vCPUs (AMD EPYC)."]}